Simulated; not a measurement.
{"formula": "Sr3Pt3Zn8", "space_group": "Immm", "property": "relaxed structure and formation energy", "method": {"name": "r²SCAN", "program": "our DFT code", "known_error": "On alloys and other crystals with few anions or none in our tests, it missed measured formation enthalpies by 0.05 eV per atom and volumes by 1.5% on average. Its competing phases and elements may have used any of our builds. Put on one zero, their energies agreed within 0.13 meV per atom in nine of ten, but about one magnetic run in fifty ended in another state."}, "notes": ["The values with spin–orbit coupling rest on a further run, with no atom moved. All the others leave it out. In our tests on six compounds, our DFT code and VASP differed by 0.01 eV per atom on average in the coupling's effect on the formation energy.", "The hull is built from a list of measured and predicted phases of these elements, in the same method. Most of those were relaxed by a learned potential and then loosely by DFT, which in a few left the potential's cell as it was.", "In our tests the cohesive energies of 22 transition metals missed by 0.4 eV per atom on average, and a compound carries its elements' errors in proportion.", "The states at the Fermi level are averaged over about 0.1 eV.", "A label such as Sr1 counts that element's sites, in the structure's order.", "The formation energy is relative to fcc Sr (ferromagnetic in r²SCAN, unlike the real metal; the moments lower that metal by about 8 meV per Sr atom), fcc Pt and hcp Zn.", "Our list of phases has no other structure of this formula, so none was compared."], "caution": "Some of these results are doubtful; see the notes after them.", "structure": {"cell": {"a": 4.364, "b": 10.356, "c": 12.748}, "sites": [["Sr", "2a", 0, 0, 0], ["Sr", "4i", 0, 0, 0.3341], ["Pt", "2d", 0.5, 0, 0.5], ["Pt", "4h", 0, 0.2538, 0.5], ["Zn", "8l", 0, 0.2837, 0.1076], ["Zn", "8l", 0, 0.3141, 0.3064]], "relaxed_in": "r²SCAN", "before_relaxation": {"source": "a calculated one from the Alexandria database", "space_group": "Immm", "cell": {"a": 4.377, "b": 9.956, "c": 13.073}, "sites": [["Sr", "2a", 0, 0, 0], ["Sr", "4i", 0, 0, 0.3291], ["Pt", "2d", 0.5, 0, 0.5], ["Pt", "4h", 0, 0.2358, 0.5], ["Zn", "8l", 0, 0.2803, 0.1157], ["Zn", "8l", 0, 0.3517, 0.3203]]}}, "values": {"formation_energy_eV_per_atom": -0.491, "energy_above_hull_meV_per_atom": 78, "cohesive_energy_eV_per_atom": 2.93, "band_gap_eV": 0.0, "states_at_fermi_level_per_eV_per_atom": 0.41, "unenhanced_sommerfeld_coefficient_mJ_per_K2_per_mol_of_atoms": 0.97, "density_g_per_cm3": 7.9, "volume_Å3_per_atom": 20.58, "magnetic_order": "none", "formation_energy_with_spin_orbit_eV_per_atom": -0.473, "band_gap_with_spin_orbit_eV": 0.0, "states_at_fermi_level_with_spin_orbit_per_eV_per_atom": 0.41, "dimensions_of_bonding": 3, "is_polar": false, "nearest_neighbours_Å": {"Pt–Zn": 2.55, "Zn–Zn": 2.55, "Sr–Pt": 3.04, "Sr–Zn": 3.21}, "neighbours": {"Sr1": "12 Zn (4 at 3.24 and 8 at 3.82 Å) and 4 Pt at 3.36 Å", "Sr2": "4 Pt (2 at 3.04 and 2 at 3.37 Å) and 10 Zn (4 at 3.21, 2 at 3.27 and 4 at 3.42 Å)", "Pt1": "4 Zn at 2.63 Å and 4 Sr at 3.04 Å", "Pt2": "6 Zn (2 at 2.55 and 4 at 2.61 Å) and 4 Sr (2 at 3.36 and 2 at 3.37 Å)", "Zn1": "4 Zn (1 at 2.55, 2 at 2.64 and 1 at 2.74 Å), 3 Pt (2 at 2.61 and 1 at 2.63 Å) and 3 Sr (2 at 3.21 and 1 at 3.24 Å)", "Zn2": "1 Pt at 2.55 Å, 5 Zn (1 at 2.55, 2 at 2.64 and 2 at 2.93 Å) and 5 Sr (1 at 3.27, 2 at 3.42 and 2 at 3.82 Å)"}, "shortest_distances_of_other_pairs_Å": {"Pt–Pt": 3.42}, "lowest_mixture_of_other_formulas": [{"formula": "SrPtZn2", "space_group": "Pnma", "share_of_atoms": 0.767, "formation_energy_eV_per_atom": -0.632, "structure_is_by_analogy": true}, {"formula": "Sr4Zn51", "space_group": "R-3", "share_of_atoms": 0.154, "formation_energy_eV_per_atom": -0.219, "structure_is_from": "the Materials Project"}, {"formula": "SrPt2Zn4", "space_group": "P4_2/mnm", "share_of_atoms": 0.078, "formation_energy_eV_per_atom": -0.633, "structure_is_by_analogy": true}], "energy_above_that_mixture_meV_per_atom": 78}, "notes_on_the_results": {"notes": ["DFT reaches this structure both by itself and after a learned potential has taken the relaxation's first steps. No distortion of lower symmetry was looked for, except any that an order of spins or orbitals brings, so the crystal may be unstable against one.", "The crystal's relaxation moved far from the starting structure.", "No lower state came from starting with parallel spins."]}, "run_times": {"relaxation_and_ground_state": ["The learned potential PET-MAD, first guess at the structure, which DFT may not use (14 atoms): 12 s on 4 vCPUs (AMD EPYC).", "Our DFT code, r²SCAN single point, 4 runs (14 atoms): from 21 s (135 k-points, light settings) to 28 s (40 k-points, spin-polarised) on 4 vCPUs (Intel Xeon), summing to 98 s.", "Our DFT code, r²SCAN single point, 6 runs (14 atoms): from 7 s to 10 s (both of those: 135 k-points, spin-polarised, light settings) on 16 vCPUs (AMD EPYC), summing to 47 s.", "Our DFT code, r²SCAN relaxation, 4 runs (14 atoms): from 11 s (135 k-points, 6 steps) to 30 s (324 k-points, 9 steps) on 16 vCPUs (AMD EPYC), summing to 70 s.", "Our DFT code, r²SCAN relaxation (14 atoms, 48 k-points, 5 steps): 26 s on 4 vCPUs (Intel Xeon).", "Our DFT code, r²SCAN single point with band energies (14 atoms, 160 k-points, bands at 135 k-points): 13 s on 16 vCPUs (AMD EPYC).", "Our DFT code, r²SCAN single point with density of states (14 atoms, 81 k-points, 648-point k-mesh for the density of states): 11 s on 16 vCPUs (AMD EPYC).", "Our DFT code, r²SCAN+SOC single point with density of states (14 atoms, 81 k-points, 648-point k-mesh for the density of states): 40 s on 16 vCPUs (AMD EPYC).", "Together these used 57 vCPU-minutes."]}}